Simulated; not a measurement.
{"formula": "Sc2Ni3RhSi4", "space_group": "P-4m2", "property": "optical response and colour of a metal", "method": {"name": "r²SCAN", "program": "dft", "known_error": "In our tests on 21 metals, its reflectance near 633 nm missed the measured one by 4 percentage points in the median, but by 19 to 28 in copper, TiN and AuAl₂, and in an earlier test by 38 in VN."}, "notes": ["The spectrum is that of independent particles, without local fields or spin–orbit coupling. The free electrons' damping isn't calculated, but taken as 0.1 eV. The transitions between bands are smeared by 0.1 eV, and their lifetimes, which would smooth peaks and dips, are left out.", "A reflectance is a flat surface's at normal incidence, and the colour is that of its mirror reflection in daylight. They and ε are means over polarisations. The film is free-standing and has that mean ε, and the sunlight is AM1.5G. The sphere is far smaller than the wavelength, and a value for a range is a mean over photon energy.", "The lowest plasmon is taken as the first energy at which ε₁ rises through zero with an ε₂ under 2, or under 5 if that zero is sharp. The strongest peak of energy loss can lie far higher. Over 8 eV ε₁ often grazes zero, so the plasmon can be many eV wide, and another zero could have counted. Its energy hasn't been tested against measurement."], "values": {"unscreened_plasma_energy_of_free_electrons_eV": 4.55, "least_unscreened_plasma_energy_over_polarisations_eV": 4.14, "polarisation_of_plasmon_and_onset": "across c", "lowest_plasmon_eV": 18.71, "interband_onset_eV": null, "reflectance_percent": {"450 nm": 48, "550 nm": 47, "633 nm": 49, "650 nm": 50}, "permittivity_at_633_nm": {"ε1": 1.1, "ε2": 15}, "interband_ε2": {"0.5 eV": 32, "0.75 eV": 33, "1 eV": 22, "1.25 eV": 23, "1.5 eV": 21, "2 eV": 14, "3 eV": 14, "5 eV": 7.9}, "colour_CIELAB": {"L*": 74, "a*": 1, "b*": -1, "C*": 2}, "sunlight_absorbed_by_an_opaque_piece_percent": 45, "daylight_through_a_10_nm_film_percent": 29, "width_of_hyperbolic_range_eV": 0.0, "absorption_of_a_small_sphere_in_water_um2_per_um3": {"400 to 700 nm": 16, "700 to 1350 nm": 6.6}, "mean_interband_ε2_from_800_to_2500_nm": 26}, "structure": {"cell": {"a": 3.809, "c": 9.63}, "sites": [["Sc", "2g", 0, 0.5, 0.259], ["Ni", "1a", 0, 0, 0], ["Ni", "2g", 0, 0.5, 0.6284], ["Rh", "1b", 0.5, 0.5, 0], ["Si", "1c", 0.5, 0.5, 0.5], ["Si", "1d", 0, 0, 0.5], ["Si", "2g", 0, 0.5, 0.8584]], "relaxed_in": "r²SCAN", "starting_structure": "a guess, made by putting other elements into another crystal's structure, and relaxing or resizing it with learned potentials"}, "ground_state": {"method": "r²SCAN", "program": "dft", "energy_above_hull_meV_per_atom": 0, "magnetic_order": "none"}, "notes_on_the_results": {"notes": ["The free electrons' plasma energy is 4.55 eV (4.7 across c and 4.1 along c). The plasmon is given for light polarised across c, where the crystal conducts best. That polarisation's ε₁ first rises through zero at 1.48 eV, but with an ε₂ of 16 that is too damped to count as a plasmon. The lowest zero that is sharp, or has little loss, is the plasmon at 18.71 eV.", "For light polarised across c, the ε₂ of the transitions between bands is already over 1 at 0.3 eV, the lowest energy that is looked at, so no onset is given. A clear window, in which it stays under 1 just above the plasmon, is looked for only where the plasmon lies under 5 eV.", "At 633 nm, by axis, ε is 3.8 + 16i across c and −4.3 + 12i along c. Depending on the polarisation, it reflects 46% across c and 54% along c, a contrast of 8 points.", "The absorption of a small sphere of it in water has no strong, clear peak between 0.5 and 5 eV, but rises to 57 μm² per μm³ by 5 eV. The sphere's plasmon needs ε₁ near −3.5 and a small ε₂.", "From 4.83 eV to 6.37 eV, ε₁ is negative for one polarisation and positive for another, and that is the widest of several such stretches. But to count as hyperbolic it has to be larger in size than ε₂ in both, and no such range is 0.05 eV wide. Within that stretch it comes nearest at 5.28 eV, where ε is 0.68 + 7.8i across c and −1.7 + 7.0i along c."]}, "run_times": {"this_property": ["r²SCAN single point with independent-particle optics (10 atoms, 432 k-points, 130 bands, k·p interpolation between the k-points): 1.7 min on 4 vCPUs (AMD EPYC)."]}}